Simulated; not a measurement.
{"formula": "Hf2Pd2Au", "space_group": "Cmcm", "property": "orbital make-up of the electronic states", "method": {"name": "r²SCAN, with Löwdin's projections of the states", "program": "our DFT code", "known_error": "In our tests on 61 crystals, our DFT code and VASP agreed within 0.05 eV on a centre and 1 point on a share nine times in ten, but another choice of orbitals often changes a share by 10 to 60% of itself, and typically moves a centre by 0.1 eV, or by 0.3 for an early metal's d and 0.7 for a metal's p."}, "notes": ["Our DFT code projects the states on free atoms' orbitals, made orthogonal by Löwdin's method, and our own script averages over energy, so counts and shares are approximate.", "A shell's centre is the mean energy of the middle 80% of its filled states, over all its element's atoms, and its marks are the means around their 10% and 90% points. Its count includes its share of the bonds, so a formally empty shell has one too.", "Energies are from the Fermi level, and states are counted down to −12 eV, or −17 for Hf 5d. A shell may have gaps between its marks, so its centre is a mean and needn't be a level. Weight in a distant band can pull a mark far out, and the centre too.", "Densities of states are of both spins, and are converged to about 5%, except beside narrow peaks and in dips. Those at the Fermi level are averaged over about 0.1 eV, so beside a steep edge they take in its tail.", "The rest of the states lies in shells that aren't named, such as most elements' outer s, or in no orbital, as between the atoms. Most metals' empty p shells aren't projected on, so their neighbours' counts and shares take in part of that weight.", "These states are calculated without spin–orbit coupling, which would split Au 5d and Hf 5d."], "structure": {"cell": {"a": 14.872, "b": 4.927, "c": 4.881}, "sites": [["Hf", "8g", 0.1132, 0.2372, 0.25], ["Pd", "8g", 0.1975, 0.7317, 0.25], ["Au", "4c", 0, 0.71, 0.25]], "relaxed_in": "r²SCAN", "starting_structure": "a calculated one, made by putting other elements into a structure from the Materials Project or the Crystallography Open Database and relaxing it with the learned potential PET-OMat"}, "values": {"filled_shells": {"Hf 5d": {"electrons_per_atom": 2.9, "centre_eV": -2.85, "lower_mark_eV": -5.9, "upper_mark_eV": -0.4}, "Pd 4d": {"electrons_per_atom": 9.2, "centre_eV": -3.72, "lower_mark_eV": -5.1, "upper_mark_eV": -2.3}, "Au 5d": {"electrons_per_atom": 9.5, "centre_eV": -5.43, "lower_mark_eV": -6.3, "upper_mark_eV": -3.7}}, "states_at_the_fermi_level_per_eV_per_atom": 0.5, "mean_states_per_eV_per_atom_in_ranges_from_the_fermi_level": {"−1.5 to 0 eV": 0.51, "−0.3 to 0 eV": 0.53, "0 to 0.3 eV": 0.48, "0 to 1.5 eV": 0.59}, "shares_at_the_fermi_level_percent": {"Hf 5d": 61, "Pd 4d": 8, "Au 5d": 7, "the rest": 25}, "states_at_the_fermi_level_per_eV_per_atom_of_its_element": {"Hf 5d": 0.76, "Pd 4d": 0.1, "Au 5d": 0.17}}, "ground_state": {"method": "r²SCAN", "program": "our DFT code", "energy_above_hull_meV_per_atom": 33, "magnetic_order": "none"}, "notes_on_the_results": {"notes": ["Within 1.5 eV of the Fermi level the density of states, per eV and atom and averaged over about 0.1 eV, is highest (0.85) at +1.40 eV. Within 1.5 eV of the Fermi level it is lowest (0.43) at +0.35 eV."]}, "run_times": {"this_property": ["Our DFT code, r²SCAN single point with density of states (10 atoms, 448 k-points, 14×14×14 k-mesh for the density of states): 55 s on 16 vCPUs (AMD EPYC)."]}}